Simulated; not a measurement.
{"step": "SiCl3OCH3* → SiCl2OCH3* + Cl*", "face": "TaSi₂(10-12)", "about": "Part of a network of reactions for the thermal atomic layer deposition of TaSi2 on itself. The slab was cut from the crystal at rev-vdW-DF2's lattice (a = 4.800, c = 6.586 Å), and is 7.6 Å thick, with its lowest 52% of atoms held and Si outermost. In rev-vdW-DF2 it had the lowest surface energy of 24 endings of 6 low-index faces that aren't polar, each in its smallest cell, at chemical potentials midway between those of the film's equilibria with its two neighbouring solids. In rev-vdW-DF2's tests of this slab with Cl, CO and an adatom, a finer k-mesh than the energies' moved an energy of adsorption by up to 0.009 eV (0.6%), a wider cell (where the site was the same) by 0.01 eV (0.7%), and more held layers by 0.06 eV (3.8%), where the percentages are of those energies' mean size.", "method": "Plane-wave PAW DFT in our DFT code. rev-vdW-DF2 made the structures and vibrations, from starts that learned potentials proposed, and r²SCAN+rVV10, optB88-vdW and RPBE are single points on those structures. optB88-vdW is close kin to rev-vdW-DF2, so their agreement shows little, and RPBE has no dispersion, so it binds large fragments too weakly. A star marks what is adsorbed. Each fragment is alone in its cell on a clean face, where a film that grows is crowded and rough. Energies are electronic, with no zero-point energy unless they say so. The slab is Ta27Si60, with its lowest 45 atoms held, in a cell of 1.53 nm² by 27.5 Å, with a dipole correction. Its k-mesh is 2×2 shifted for structures and 3×3 shifted for energies, which are extrapolated from a Gaussian smearing of 0.2 eV. Each energy had a search for lower electronic states. rev-vdW-DF2's also tested for a magnet, and the other methods have spin only where it found one. Wavenumbers are with the slab held still, so by the reduced mass the stretch of a bond to one of its atoms is too low, by up to about half where that atom is much the lighter. Reactants and products are each at their lowest found, and apart, from runs that aren't among those timed here. For a metal complex that any cycle doses, a whole silane, H2, O2, O3 and N2O, that is only among the forms in which it lands from the gas. Free molecules and solids were relaxed in rev-vdW-DF2 too, in cells and meshes of their own, and each method has one cutoff for them and the slab. Atoms count as bonded within 1.22 times the sum of their covalent radii plus 0.1 Å, and hollows of different stacking aren't told apart.", "search": "The learned potential PET-MAD began 18 scans and 40 guesses with the bonds half made, and refined the lowest, which it also tried at 24 other places. Another learned potential climbed from 32 copies of the lowest tops. DFT tried 4 of the lowest paths, and a lower one may exist. Moves between sites and conformers are taken to be faster than the step. One calculator jumped between all these structures, which is the likely cause of any warning on its trajectory's energy.", "known_errors": ["Against 15 barriers of small molecules on Ru, Rh, Ir and NiAl, derived from measurements (three are those of functionals that match molecular beams, one of them RPBE), the mean absolute error was 0.41 eV (46% of the mean size) in rev-vdW-DF2, 0.50 (55%) in r²SCAN+rVV10, 0.35 (39%) in optB88-vdW and 0.16 (18%) in RPBE. On average rev-vdW-DF2 put the 7 from the gas 0.56 eV (77%) too low, the 5 splittings on the surface 0.29 eV (31%) too low and the 3 recombinations 0.28 eV (22%) too high. In rev-vdW-DF2, 29 differences between them of over 0.2 eV (0.87 on average) were 58% off, and 86% had the right sign. So rev-vdW-DF2 missed our pass mark (0.2 eV and 25%, with differences under 50% off and 85% right in sign). RPBE met it. Trends between faces are barely tested. No measured case had a halogen, a precursor or a large ligand, or was on Mo or a silicide.", "A random 162 steps were searched again on PET-MAD alone, about three times as hard and from another seed. In rev-vdW-DF2 its top was over 0.1 eV lower (about 14% of a typical barrier) in 24, and that much higher in 11. Only 10 of the lower ones were converged saddles that lead to the products, and those were at most 0.5 eV lower.", "As a test of the program alone, VASP made r²SCAN+rVV10 single points on the same structures for 1099 steps of smaller fragments without spin. Its barriers differed from our DFT code's by a mean 0.004 eV (0.6% of their mean size), and by at most 0.03."], "outcome": "The top is a saddle that was converged on DFT's forces, with a negative curvature along its mode. DFT relaxations from its two sides gave the structures before and after it. Those could stop at 0.05 eV/Å, so either may be a shelf and no true minimum.", "top_above_the_reactants_eV": {"rev-vdW-DF2": 0.58, "r²SCAN+rVV10": 0.65, "optB88-vdW": 0.63, "RPBE": 0.77, "range": "0.19 eV, 29% of their mean size (0.07 eV without RPBE)"}, "top_above_the_free_molecule_eV": {"rev-vdW-DF2": 0.06, "r²SCAN+rVV10": 0.13, "optB88-vdW": -0.01, "RPBE": 1.03, "range": "1.04 eV, 338% of their mean size (0.14 eV without RPBE)", "signs": "too near zero to tell"}, "reaction_energy_eV": {"rev-vdW-DF2": -1.33, "r²SCAN+rVV10": -1.42, "optB88-vdW": -1.18, "RPBE": -0.83, "range": "0.59 eV, 50% of their mean size (0.24 eV without RPBE)", "signs": "agree"}, "rates": {"about": "By transition-state theory, at kT/h over the highest in free energy of the top and the two sides, with no tunnelling, diffusion or count of equivalent paths. Where two fragments meet, a constant is per site, and is to be multiplied by both coverages. The adsorbate's atoms vibrate harmonically on a rigid slab, with imaginary modes and those under 50 cm⁻¹ raised to that, which understates the entropy of what is loosely bound.", "°C": [200, 300, 400], "forward": {"rev-vdW-DF2_zero_point_change_to_the_top_eV": -0.03, "rev-vdW-DF2_prefactor_over_the_top_at_300_°C_per_s": "2.4e+12", "log10_rate_constant_per_s": {"rev-vdW-DF2": [6.5, 7.6, 8.3], "r²SCAN+rVV10": [5.7, 6.9, 7.8], "optB88-vdW": [6.0, 7.1, 7.9], "RPBE": [4.4, 5.9, 6.9], "range": [2.1, 1.7, 1.4], "range_without_RPBE": [0.8, 0.7, 0.5]}}, "backward": {"rev-vdW-DF2_zero_point_change_to_the_top_eV": -0.01, "rev-vdW-DF2_prefactor_over_the_top_at_300_°C_per_s": "1.8e+13", "log10_rate_constant_per_s": {"rev-vdW-DF2": [-7.0, -3.4, -0.9], "r²SCAN+rVV10": [-8.7, -4.9, -2.2], "optB88-vdW": [-6.0, -2.6, -0.2], "RPBE": [-3.8, -0.8, 1.3], "range": [4.9, 4.1, 3.5], "range_without_RPBE": [2.7, 2.3, 2.0]}}, "from_the_gas": {"about": "Of an ideal gas that is trapped at every collision, and then either leaves or takes this step, on 15 sites a nm².", "collisions_per_site_and_s_at_10_Pa": [6300.0, 5700.0, 5300.0], "log10_chance_per_collision": {"rev-vdW-DF2": [-5.6, -5.3, -5.0], "r²SCAN+rVV10": [-6.3, -5.9, -5.5], "optB88-vdW": [-4.8, -4.7, -4.5], "RPBE": [-15.9, -13.8, -12.3], "range": [11.1, 9.1, 7.8], "range_without_RPBE": [1.5, 1.2, 1.0]}}}, "in_rev-vdW-DF2": {"apart": {"SiCl3OCH3*": "no bond to the slab", "SiCl2OCH3*": "O to 1 Si; Si to 1 Si and 1 Ta", "Cl*": "Cl to 1 Si and 1 Ta"}, "along_the_path": {"before": {"eV_against_the_top_on_the_structures_mesh": -0.49, "parting_Si6–Cl8_Å": 2.05, "bonded": "no bond to the slab"}, "top": {"eV_against_the_top_on_the_structures_mesh": 0.0, "parting_Si6–Cl8_Å": 2.19, "bonded": "Si to 1 Si; Cl to 1 Ta"}, "after": {"eV_against_the_top_on_the_structures_mesh": -1.0, "parting_Si6–Cl8_Å": 3.64, "bonded": "Si to 1 Si; Cl to 1 Si and 1 Ta"}}, "at_the_top": {"bonds_to_the_slab_Å": {"Si6–Si(s)": [2.78], "Cl8–Ta(s)": [2.75]}, "own_bonds_Å": {"C1–H2": 1.1, "C1–H3": 1.1, "C1–H4": 1.1, "C1–O5": 1.44, "O5–Si6": 1.64, "Si6–Cl7": 2.1, "Si6–Cl8": 2.19, "Si6–Cl9": 2.08}, "bader_charge_e": -0.25, "bader_charges_e": {"C1": 0.47, "H2": 0.02, "H3": 0.04, "H4": 0.03, "O5": -1.36, "Si6": 2.73, "Cl7": -0.73, "Cl8": -0.72, "Cl9": -0.72}, "work_function_eV": {"clean": 4.94, "with_it": 4.98}, "d_band_centre_of_the_bonded_atoms_when_clean_eV": 0.62, "largest_move_of_a_slab_atom_Å": 0.13, "wavenumbers_cm-1": "84i 19 25 43 50 69 79 87 131 147 185 214 232 275 383 454 505 729 1033 1127 1140 1421 1433 1439 2945 3026 3037", "structure_Å": "C1 0.00 0.00 3.28; H2 -0.07 -0.97 2.78; H3 0.51 -0.11 4.25; H4 -1.01 0.41 3.43; O5 0.76 0.85 2.40; Si6 1.48 2.29 2.71; Cl7 1.01 2.65 4.72; Cl8 0.54 4.13 2.01; Cl9 3.55 2.38 2.81; Si(s) 1.87 1.90 -0.01; Ta(s) 0.23 3.85 -0.70"}}, "notes": ["SiCl3OCH3* is taken as it lands from the gas, with no full bond from its Si to the slab. A form with one may be much lower, and may be the one in which it lands on another face.", "In RPBE the reactant lies above the free molecule at this structure, so that method's rates here mean little."], "run_times": ["a search for a fragment's poses with the learned potential PET-MAD (96 atoms): 584 s on 16 vCPUs (AMD EPYC).", "a search for a step's saddles with the learned potential PET-MAD (96 atoms): 2,291 s on 16 vCPUs (AMD EPYC).", "rev-vdW-DF2 search for a saddle and its ends in our DFT code, with the learned potential PET-MAD choosing the steps, 2 runs (96 atoms): 1,621 to 3,737 s each on 16 vCPUs (AMD EPYC, Intel Xeon).", "rev-vdW-DF2 relaxation of a slab in our DFT code (87 atoms): 36 s on 16 vCPUs (AMD EPYC).", "rev-vdW-DF2 single point on a slab in our DFT code, with a search for lower electronic states, 3 runs (87 to 96 atoms): 43 to 730 s each on 16 vCPUs (AMD EPYC, Intel Xeon).", "r²SCAN+rVV10 single point on a slab in our DFT code, with a search for lower electronic states, 2 runs (87 to 96 atoms): 309 to 640 s each on 16 vCPUs (AMD EPYC).", "optB88-vdW single point on a slab in our DFT code, with a search for lower electronic states, 2 runs (87 to 96 atoms): 106 to 500 s each on 16 vCPUs (AMD EPYC, Intel Xeon).", "RPBE single point on a slab in our DFT code, with a search for lower electronic states, 2 runs (87 to 96 atoms): 67 to 416 s each on 16 vCPUs (AMD EPYC, Intel Xeon).", "searches for saddles and their ends with a learned potential, and not DFT (96 atoms): 27 s on one shared H100.", "rev-vdW-DF2 force constants of an adsorbate by finite differences in our DFT code, 2 runs (96 atoms): 792 to 862 s each on 16 vCPUs (AMD EPYC)."]}